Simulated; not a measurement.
{"material": "amorphous Hf₄₄Si₃₅Al₂₁ oxide", "nominal_atomic_percent": {"Al": 7.25, "Hf": 15.2, "O": 65.46, "Si": 12.09}, "how_its_cells_were_made": "The learned potential PET-MAD-S 1.6 cooled 6 melts of about 99 atoms (starting temperature 4300 to 4500 K) at 95 to 99 K/ps, with its pressure corrected to DFT's, to 45% of their starting temperature, and then to 300 K in a few ps. VASP, in r²SCAN+rVV10 without spin, then relaxed each glass's atoms and volume at 0 K. Springs kept the hot anions from pairing. So fast a quench leaves more disorder than a real glass has, and the composition may really crystallise or unmix.", "cell": "Number 3 of 6. One cell's values scatter about the glass's.", "atoms_in_the_cell": {"Al": 8, "Hf": 15, "O": 66, "Si": 12}, "structure": {"method": "A learned potential's quench, last relaxed in r²SCAN+rVV10 by our DFT code.", "cubic_cell_side_angstrom": 10.92, "positions_angstrom": {"Al": [[1.58, 6.48, 9.41], [6.42, 6.07, 9.73], [8.41, 2.15, 9.73], [6.31, 5.26, 6.81], [1.92, 1.64, 1.56], [0.29, 4.64, 5.13], [7.28, 7.19, 5.04], [9.76, 1.05, 0.89]], "Hf": [[4.65, 8.7, 10.42], [6.4, 6.92, 1.91], [10.66, 9.38, 8.58], [7.74, 8.45, 8.06], [5.91, 0.8, 8.7], [9.95, 8.88, 5.52], [9.09, 2.34, 6.83], [7.7, 9.86, 0.48], [9.21, 6.41, 0.09], [10.46, 4.01, 2.14], [9.64, 5.61, 7.6], [2.54, 0.44, 9.57], [0.52, 3.38, 9.64], [4.35, 5.66, 4.63], [2.73, 10.21, 6.54]], "O": [[9.52, 5.92, 2.07], [1.39, 2.42, 8.07], [6.09, 10.28, 10.05], [1.53, 3.51, 5.58], [10.03, 4.07, 6.41], [2.4, 1.06, 5.92], [7.36, 5.9, 3.59], [1.84, 2.01, 10.74], [0.15, 7.51, 10.36], [9.93, 7.75, 7.57], [3.29, 1.37, 2.49], [8.3, 7.92, 0.97], [6.91, 10.61, 4.88], [3.43, 10.2, 10.86], [10.44, 9.76, 3.79], [4.57, 3.91, 0.36], [4.82, 6.45, 2.93], [6.11, 7.78, 9.12], [1.03, 5.18, 3.5], [7.9, 1.33, 8.2], [0.33, 5.32, 8.81], [1.92, 7.4, 7.94], [5.58, 1.71, 1.33], [7.94, 8.48, 6.06], [1.45, 3.26, 2.09], [5.47, 4.02, 5.76], [8.81, 9.39, 9.48], [5.82, 8.65, 1.05], [0.36, 6.18, 6.09], [9.28, 7.2, 4.46], [1.01, 8.79, 1.76], [4.36, 1.69, 9.8], [3.93, 10.73, 8.15], [1.39, 10.49, 8.03], [0.62, 0.56, 1.96], [1.21, 8.7, 5.87], [6.48, 10.06, 7.47], [5.48, 2.07, 3.93], [2.75, 5.45, 1.5], [5.72, 6.62, 5.79], [6.68, 8.31, 3.62], [9.53, 2.38, 2.0], [9.24, 3.51, 8.67], [10.73, 1.54, 6.14], [5.1, 10.55, 3.02], [3.52, 4.12, 3.68], [9.75, 10.17, 1.16], [2.57, 5.08, 9.91], [4.49, 9.79, 5.69], [10.21, 1.89, 10.26], [8.33, 6.46, 9.13], [7.23, 5.68, 0.39], [7.94, 5.84, 6.46], [4.8, 6.43, 10.85], [5.95, 5.03, 8.45], [8.18, 0.86, 0.05], [7.62, 2.6, 5.55], [9.76, 10.17, 7.01], [2.87, 6.61, 5.51], [6.61, 2.58, 9.96], [2.56, 7.78, 10.52], [0.89, 9.96, 10.3], [5.56, 1.29, 6.46], [7.56, 10.46, 2.35], [9.66, 4.51, 4.05], [10.45, 4.59, 0.22]], "Si": [[8.98, 5.9, 3.59], [3.67, 5.24, 0.17], [6.55, 9.93, 3.43], [6.03, 2.51, 5.37], [5.28, 2.52, 10.89], [10.92, 9.99, 2.28], [1.29, 2.16, 6.42], [2.31, 4.52, 2.75], [4.85, 1.2, 2.7], [1.63, 7.16, 6.36], [5.84, 10.56, 6.06], [1.25, 8.59, 0.17]]}}, "density": {"method": "The volume that VASP's r²SCAN+rVV10 gave after the learned potential's quench.", "known_error": "It was 4% from the measured density (root mean square) in 45 oxide glasses and dense films.", "g_per_cm3": 5.47}, "thermal_conductivity": {"method": "Calculated by the harmonic theory of Allen and Feldman, in r²SCAN+rVV10 without spin, by our plane-wave PAW DFT code. That relaxed the cell's atoms again at its volume, to 0.003 eV/Å, and found its force constants by perturbation theory, at 500 eV and Γ. They were interpolated to 4×4×4 wavevectors, with the long-ranged forces of the Born charges. A mode's diffusivity sums its couplings to the others by the heat flux, and we gave that sum's delta function a Gaussian's standard deviation of 1.3 meV, which is four spacings of the lower half of the modes. The modes have Bose–Einstein statistics, and the structure is frozen at every temperature. Anharmonicity, the long free paths of sound waves, any electrons' heat and a film's interfaces are left out.", "known_error": "It usually reads low, and it failed its check on films. For about 55 bulk oxide glasses at room temperature, it gave a median 0.8 of the measured value, and 0.65 to 1.1 for eight in ten. About a quarter of those were measured as diffusivities, which we multiplied by our own heat capacities. For 19 oxide and nitride films the median was 0.8 too, but that range was 0.5 to 1.6, and it predicted the changes between one laboratory's films no better than assuming none. In–Zn and In–Ga–Zn oxides read 0.45 to 0.75, and no oxide of Hf or Zr could be checked. Other temperatures are nearly unchecked, and the cold values can be much lower still, as Si₃N₄'s was at 100 K.", "at_300_k_w_per_m_k": 0.685, "along_x_y_and_z_at_300_k_w_per_m_k": [0.693, 0.652, 0.711], "by_temperature_w_per_m_k": {"100 K": 0.331, "150 K": 0.459, "200 K": 0.556, "250 K": 0.63, "300 K": 0.685, "400 K": 0.759, "500 K": 0.804, "600 K": 0.832}}, "dielectric_response": {"method": "Perturbation theory in r²SCAN+rVV10 by our DFT code, on a shifted 2×2×2 mesh, with the ions' part from the harmonic modes at Γ. One soft mode can dominate that part in a cell.", "known_error": "These weren't themselves checked against measurements. In 356 oxide cells both constants were a median 2% above those of a method in VASP, whose static constant erred by about 25% against measured oxides. That one was 1.6 to 1.8 times too high for five of nine films with much La or Zr, and only 0.4 to 0.6 of the four highest measured constants, those of Nb₂O₅, SrTa₂O₆, LaLuO₃ and a bismuth borate.", "electronic_dielectric_constant": 3.15, "static_dielectric_constant": 10.7, "mean_born_charges_e": {"Al": 2.81, "Hf": 4.58, "O": -2.0, "Si": 3.43}}, "run_times": ["r²SCAN+rVV10 relaxation, perturbation theory with a field and Allen–Feldman sums in our DFT code (101 atoms): 630 s on 16 vCPUs (AMD EPYC)."]}